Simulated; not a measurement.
{"formula": "Ag2PbO2", "space_group": "C2/c", "property": "surface energy and band edges", "of": {"face": "(3 1 -2)", "terminations": ["O, with PbO at 0.29 Å beneath it as cut", "Ag, with O at 0.75 Å beneath it as cut"]}, "method": {"name": "r²SCAN on a slab", "program": "dft"}, "notes": ["The cut breaks 6.1 Pb–O (2.44 Å) and 1.5 Ag–O (2.10 Å) bonds per nm², besides 9.1 Ag–Ag (3.04 to 3.20 Å) contacts, for the two new faces together.", "The slab's two sides differ, so its energy and stress are their means, and any pair of numbers is in the order of the terminations.", "The slab is bare and stoichiometric. A learned potential (PET-OMat) chose its cut.", "The values leave out spin–orbit coupling.", "The remaining notes are on the crystal's structure and ground state.", "r²SCAN puts Cu's and Ag's filled d levels too high, so such a compound's gap is typically 0.8 to 1.5 eV too narrow, and can close."], "caution": "Some of these results are doubtful; see the notes after them.", "values": {"mean_surface_energy_J_per_m2": null, "ionisation_energy_eV": null, "electron_affinity_eV": null}, "structure": {"cell": {"a": 9.174, "b": 8.901, "c": 6.084, "beta": 134.66}, "sites": [["Ag", "4a", 0, 0, 0], ["Ag", "4c", 0.25, 0.25, 0], ["Pb", "4e", 0, 0.3811, 0.25], ["O", "8f", 0.1915, 0.4451, 0.1209]], "relaxed_in": "r²SCAN", "starting_structure": "a measured one from the Crystallography Open Database", "slab": {"atoms": 60, "thickness_A": 16.1, "surface_cell": {"a": 6.22, "b": 11.04, "gamma": 106.3}}}, "ground_state": {"method": "r²SCAN", "program": "dft", "energy_above_hull_meV_per_atom": 0, "magnetic_order": "none"}, "notes_on_the_results": {"notes": ["As cut, the slab has an electric field inside, from a polar cut or from charge that passes between its sides, and it wasn't relaxed. Another termination of this face needn't have one. Such a field tilts a slab's levels, and makes its energy depend on its thickness. So its figures are unreliable, and none is given as a value.", "The remaining notes are on the crystal's structure and ground state.", "Its cell's a ends 6% longer than in the measured structure from which it began, which is beyond the usual error."], "on_the_method": {"known_error": "None applies, since it gives no value."}}, "run_times": {"this_property": ["The learned potential PET-OMat, first guess at the structure, which DFT may not use (10 atoms): 8 s on 4 vCPUs (Intel Xeon).", "The learned potential PET-OMat, screening and relaxations of candidate slabs, 3 runs (at most 128 atoms): from 71 s (1 face) to 10 min (12 faces) on 16 vCPUs (AMD EPYC), summing to 13 min.", "r²SCAN single point, 15 runs: from 23 s (60 atoms, 4 k-points, cell with vacuum) to 3.5 min (60 atoms, 45 k-points, cell with vacuum) on 16 vCPUs (AMD EPYC), summing to 14 min.", "r²SCAN single point, 4 runs: from 14 s (10 atoms, 72 k-points) to 19 s (20 atoms, 40 k-points) on 4 vCPUs (AMD EPYC), summing to 65 s.", "r²SCAN relaxation in a fixed cell, 8 runs (cell with vacuum): from 36 s (60 atoms, 6 k-points, 7 steps) to 1.7 min (120 atoms, 4 k-points, 5 steps) on 16 vCPUs (AMD EPYC), summing to 8.3 min.", "r²SCAN single point with band energies, 4 runs (cell with vacuum): from 1.7 min (80 atoms, 8 k-points, bands at 17 k-points) to 3.1 min (100 atoms, 9 k-points, bands at 16 k-points) on 16 vCPUs (AMD EPYC), summing to 10 min.", "r²SCAN single point with band energies, 2 runs (10 atoms, bands at 1 k-point): 7 s (48 k-points) and 8 s (60 k-points) on 4 vCPUs (AMD EPYC).", "HSE06 single point with band energies (10 atoms, 60 k-points, bands at 5 k-points): 17 s on 16 vCPUs (AMD EPYC).", "HSE06 single point, 4 runs (cell with vacuum): from 2.1 min (60 atoms, 4 k-points) to 2.7 min (80 atoms, 2 k-points) on 16 vCPUs (AMD EPYC), summing to 9.5 min.", "Together these used 15 vCPU-hours.", "These runs were for 5 cuts of its faces together."]}}